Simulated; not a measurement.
{"formula": "Ag2CdSiTe3S", "space_group": "Cm", "property": "piezoelectric response", "method": {"name": "r²SCAN+rVV10, from the Berry phases and stresses of strained cells, the Born charges and the vibrations at Γ, at 0 K, with the response to a field in r²SCAN", "program": "dft", "known_error": "In our tests of r²SCAN on three crystals like wurtzite, d₃₃ was 2 to 20% from the measured one, and a soft crystal's coefficients, or those whose electrons' and atoms' parts largely cancel, can be much further off."}, "notes": ["The coefficients are the independent ones of one domain, in Voigt's notation, with x along a and y in the plane of a and b. e is for a held strain, and d for a free crystal.", "The values leave out spin–orbit coupling.", "The remaining notes are on the crystal's structure and ground state.", "r²SCAN+rVV10 puts Cu's and Ag's filled d levels too high, so such a compound's gap is typically 0.6 to 1.1 eV too narrow, and can close."], "caution": "Some of these results are doubtful; see the notes after them.", "values": {"largest_longitudinal_e_C_per_m2": 0.25, "largest_longitudinal_d_pC_per_N": 6.0, "largest_shear_d_pC_per_N": 9.4, "size_of_hydrostatic_d_pC_per_N": 0.9, "largest_longitudinal_g_mV_m_per_N": 60.3, "largest_thickness_coupling_k2_percent": 0.9, "largest_shear_thickness_coupling_k2_percent": 1.7, "largest_clamped_film_e31f_C_per_m2": 0.24, "largest_harvesting_figure_GPa": 0.6, "e_C_per_m2": {"e11": 0.11, "e12": -0.03, "e13": 0.01, "e15": -0.18, "e24": 0.14, "e26": 0.04, "e31": -0.11, "e32": 0.18, "e33": 0.01, "e35": 0.02}, "d_pC_per_N": {"d11": 2.4, "d12": -0.9, "d13": -0.7, "d15": -8.6, "d24": 8.3, "d26": 4.4, "d31": -3.1, "d32": 4.0, "d33": -0.5, "d35": 0.7}, "elastic_constants_GPa": {"C11": 68.9, "C12": 30.8, "C13": 40.4, "C22": 74.8, "C23": 41.5, "C33": 57.3, "C44": 17.6, "C55": 20.3, "C66": 9.1, "C15": 0.0, "C25": 1.4, "C35": 0.5, "C46": -0.6}}, "structure": {"cell": {"a": 8.512, "b": 8.705, "c": 7.389, "beta": 124}, "sites": [["Ag", "4b", 0, 0.221, 0], ["Cd", "2a", 0.5042, 0, 0.465], ["Si", "2a", 0.0198, 0, 0.4628], ["Te", "2a", 0.6597, 0, 0.2077], ["Te", "4b", 0.1175, 0.2275, 0.7153], ["S", "2a", 0.1288, 0, 0.2621]], "relaxed_in": "r²SCAN+rVV10", "starting_structure": "a calculated one from the Open Quantum Materials Database"}, "ground_state": {"method": "r²SCAN+rVV10", "program": "dft", "energy_above_hull_meV_per_atom": 63, "magnetic_order": "none"}, "notes_on_the_results": {"notes": ["The longitudinal e is largest in size along (x, y, z) = (−0.86, 0.00, 0.50), at −0.25 C/m². Of that, +0.68 comes from the electrons with the atoms held, and −0.93 from the atoms' shifts.", "A plate's most nearly longitudinal thickness vibration has a coupling k² of up to 0.9%, with the plate's normal along (x, y, z) = (−0.87, 0.00, 0.50). Along it, the static permittivity with the cell held is 11.0, and the stiffness against stretching is 72 GPa. A shear thickness vibration's k² is up to 1.7%, with the normal along (x, y, z) = (−0.51, −0.51, 0.69). Its motion is along (x, y, z) = (−0.68, 0.73, 0.03), with an e of 0.19 C/m² in size and a stiffness at zero field of 20.3 GPa. The static permittivity along that normal is 11.0.", "In a film that its substrate holds in the plane, the transverse coefficient e₃₁,f, which is the charge on its faces for a stretch in the plane, is up to 0.24 C/m² in size, with the film's normal along (x, y, z) = (−0.83, 0.00, 0.55). With that normal, e₃₁,f is +0.24 C/m² for a stretch along (x, y, z) = (0.00, 1.00, 0.00), against +0.21 for one across that. Of the +0.24, −0.58 comes from the electrons with the atoms held, and +0.82 from the atoms' shifts. The harvesting figure e₃₁,f²/ε is up to 0.6 GPa, with the normal along (x, y, z) = (−0.83, 0.00, 0.56), where the film's relative permittivity is 11.0.", "In size, the largest longitudinal d is 6.0 pC/N, along (x, y, z) = (−0.86, 0.00, 0.50). The largest voltage coefficient g of a plate with electrodes on its faces, which is d over the free crystal's permittivity, both along its normal, is 60.3 mV m/N, along (x, y, z) = (−0.85, 0.00, 0.52). The largest shear coefficient of any cut is 9.4 pC/N in size, with the field along b, and the shear in a plane that contains the field. The hydrostatic coefficient, which is the polarisation that an equal pressure on all sides gives, is 0.9 pC/N in size.", "The electrons' and the atoms' parts largely cancel, so e and the figures that follow from it are rough."]}, "run_times": {"this_property": ["r²SCAN+rVV10 finite-difference Γ-point phonons with their ground state (8 atoms, 100 k-points): 2.2 min on 16 vCPUs (AMD EPYC).", "r²SCAN DFPT permittivity and Born charges with their ground state (8 atoms, 100 k-points, further k-points of its own for the field's response): 2.5 min on 16 vCPUs (AMD EPYC).", "r²SCAN+rVV10 single point with Berry-phase polarisation, 9 runs (8 atoms, 384 k-points): 41 to 92 s each on 16 vCPUs (AMD EPYC), summing to 9.4 min.", "Together these used 3.8 vCPU-hours."]}}